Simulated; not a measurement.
{"subject": "Diffusion of one Sn adatom at a B step (with a triangular microfacet) of Ru(0001)", "series": ["Adatoms at a B step (with a triangular microfacet) of Ru(0001), in which the adatom changes", "Sn adatoms at a B step (with a triangular microfacet) of metals' close-packed faces, in which the substrate's metal changes"], "substrate": "The cell has Ru₁₀₈ and one adatom, in 8.07 × 19.12 Å at 90°, and is 24.6 Å high. It was cut from the hcp crystal (a = 2.691 Å in PBEsol, and r²SCAN+rVV10's c/a of 1.577), with close-packed rows along x, and its lowest 54 atoms are held. The slab is the vicinal (1 0 -1 8) face, whose straight steps have no kinks and lie only four or five rows apart. The clean slab was relaxed in each semilocal method, also from one random shake, which found nothing lower by over 0.02 eV. No other reconstruction was tried, whatever the real face does.", "method": {"PBEsol": "Plane-wave PAW in the DFT code, with a cutoff of 420 eV (the middle of a smooth one), 4 × 2 k-points shifted off Γ, Gaussian smearing of 0.15 eV extrapolated to zero, and a dipole correction. Sites and saddles were run without spin, unless a test of each found a lower magnetic state. Each site and saddle is converged to 0.03 eV/Å on DFT's own forces, and each saddle's DFT curvature along its path is negative or nearly zero, unless a doubt says otherwise. Forces had an SCF tolerance of 1e-6 eV an atom, which is looser than the default. Each energy had the default, and the program's search for lower electronic states. In a magnetic slab that search keeps the order of the slab's moments.", "r²SCAN+rVV10": "Converged in the same way at its own lattice constant (+0.2%), with a cutoff of 450 eV. Its points began at PBEsol's, and it had no search of its own for other sites or paths.", "RPBE": "Converged in the same way at its own lattice constant (+1.6%), with a cutoff of 420 eV. Its points began at PBEsol's, and it had no search of its own for other sites or paths.", "search": "The learned potential PET-MAD-S v1.6.0 and then PET-OMAD-S v1.0.0, corrected to this case's 32 PBEsol points, proposed the structures. From 17 unlike places it found 10 sites and traced 6 paths between sites, and 3 exchanges with one surface atom, of which DFT followed the lowest if it came within about 0.6 eV of the hops. Every energy here is DFT's, but which sites a saddle joins, and the stability of each point in other directions, rest on that corrected potential.", "left_out": "The energies have no zero-point or thermal part, and no spin–orbit coupling. The cell is neutral, and the surface has no defects but those named."}, "known_errors": ["Against 5 measured barriers along steps, r²SCAN+rVV10's median error is 35% (0.27 eV), and against 10 measured Ehrlich–Schwoebel barriers it is 0.15 eV (120% of their mean size), with 0.68 eV the worst. PBEsol's are 39% and 136%, and RPBE's 30% and 98%. Always guessing the median measured value would err by 18% and 0.05 eV (44%), so both miss our marks. It was noticed afterwards that one measured descent probably counts from a trap at the step's brink. Counted so, r²SCAN+rVV10's median error falls to 0.10 eV (85%), which still misses. Real steps have kinks, at which descent can be easier. On flat faces, mostly of metals, r²SCAN+rVV10's barriers have a median error of 26% against 87 measurements, which misses our mark of 20%.", "Against 26 measured adsorption energies of metal atoms, nearly all on metals, r²SCAN+rVV10's median error is 26% (0.53 eV; always guessing the measured median gives 15%), and it binds too strongly in 21. That misses our mark of 10%.", "A harder search from other starts, begun on another potential, was made for 7 random cases of this sort (1 slower one had not ended, and may do worse). It changed none of 27 barriers by over 0.03 eV, and 1 more had a value in only one of the searches. Rearranged structures are only met by chance, and it met one over 0.1 eV below the usual search's lowest in none of those cases.", "In 4 random cases at steps, one more layer with a finer k-mesh and more vacuum changed barriers by a mean of 0.02 eV (4% of their mean size) and at most 0.05 eV, and adsorption energies by a mean of 0.01 eV (1% or less of their mean size) and at most 0.01 eV. It changed one case's Ehrlich–Schwoebel barriers by more, from +0.09 to -0.06 eV by a hop, and from -0.07 to -0.16 by exchange. Wider terraces weren't tried. "], "meanings": "An adsorption energy is from the clean slab and the free atom, and is negative where the atom binds. The terrace's hop runs along the step, between the first and second rows behind the edge's own. A barrier for descending counts from the lowest site at the brink, or from the terrace's if the brink has none. An Ehrlich–Schwoebel barrier is the descent's saddle less that of the terrace's hop. In an exchange the adatom takes the place of an atom of the edge, and pushes it out to the step's foot. Exchange on the terrace and along the foot isn't covered, though on some (100) faces it is the terrace's easier move.", "doubts": ["Some of these results are doubtful; see the notes after them."], "energies_eV": {"barrier for hopping on the terrace": {"PBEsol": 0.128, "r²SCAN+rVV10": 0.139, "RPBE": 0.105}, "barrier for hopping along the step's foot": {"PBEsol": 0.391, "r²SCAN+rVV10": 0.375, "RPBE": 0.314}, "barrier for descending by a hop": {"PBEsol": 0.568, "r²SCAN+rVV10": 0.537, "RPBE": 0.484}, "Ehrlich–Schwoebel barrier, by a hop": {"PBEsol": 0.556, "r²SCAN+rVV10": 0.553, "RPBE": 0.479}, "barrier for descending by exchange": {"PBEsol": 0.867, "r²SCAN+rVV10": 0.689, "RPBE": 0.824}, "Ehrlich–Schwoebel barrier, by exchange": {"PBEsol": 0.855, "r²SCAN+rVV10": 0.705, "RPBE": 0.819}, "energy at the step's foot, from the terrace": {"PBEsol": -0.755, "r²SCAN+rVV10": -0.716, "RPBE": -0.562}, "adsorption energy at the step's foot": {"PBEsol": -5.555, "r²SCAN+rVV10": -5.443, "RPBE": -4.449}}, "agreement_between_methods": ["The barrier for hopping along the step's foot spans 0.077 eV among these 3 methods, or 21% of their mean size.", "The adsorption energy at the step's foot spans 1.106 eV among these 3 methods, or 21% of their mean size.", "Of descent by a hop and descent by exchange, descent by a hop is lower in PBEsol, r²SCAN+rVV10 and RPBE.", "They agree on the sign of each energy that more than one of them gives."], "rates_per_second": {"about": "At 25, 100, 250 and 400 °C, for crossing one copy of that saddle from the site that its barrier counts from, by transition-state theory with no tunnelling or recrossing. Every method takes PBEsol's prefactors, which treat the adatom alone, on a held slab, as a quantum harmonic oscillator. The prefactors haven't been checked against measurements, and an error of 0.1 eV in a barrier changes a rate 49-fold at 25 °C and 5.6-fold at 400 °C.", "hopping on the terrace": {"prefactor": "1.4e12, 1.4e12, 1.4e12, 1.4e12 (from vibrations of 1.8, 1.9 and 4.4 THz at the site, and 2.3 and 4.5 THz across the saddle)", "note": "The barrier is under 3 kT from 250 °C in PBEsol and RPBE, and from 400 °C in r²SCAN+rVV10. The motion is then no longer by separate hops, and the rate is only a scale.", "PBEsol": "9.8e9, 2.7e10, 8.3e10, 1.6e11", "r²SCAN+rVV10": "6.4e9, 1.9e10, 6.5e10, 1.3e11", "RPBE": "2.4e10, 5.4e10, 1.4e11, 2.3e11", "fastest_over_slowest": "3.8, 2.9, 2.1, 1.8"}, "hopping along the step's foot": {"prefactor": "1.7e12, 1.7e12, 1.7e12, 1.7e12 (from vibrations of 2.1, 3.4 and 4.0 THz at the site, and 3.9 and 4.4 THz across the saddle)", "PBEsol": "4.2e5, 8.9e6, 2.9e8, 2.0e9", "r²SCAN+rVV10": "7.8e5, 1.5e7, 4.1e8, 2.6e9", "RPBE": "8.3e6, 9.7e7, 1.6e9, 7.6e9", "fastest_over_slowest": "20, 11, 5.5, 3.8"}, "descending by a hop": {"prefactor": "9.3e11, 9.3e11, 9.3e11, 9.4e11 (from vibrations of 1.7, 1.7 and 4.4 THz at the site, and 2.8 and 4.7 THz across the saddle)", "PBEsol": "2.3e2, 2.0e4, 3.2e6, 5.2e7", "r²SCAN+rVV10": "7.8e2, 5.2e4, 6.3e6, 8.9e7", "RPBE": "6.1e3, 2.7e5, 2.0e7, 2.2e8", "fastest_over_slowest": "26, 14, 6.4, 4.3"}, "descending by exchange": {"prefactor": "1.4e12, 1.4e12, 1.4e12, 1.4e12 (assumed to be that for hopping on the terrace, so these rates may be tenfold off or more)", "PBEsol": "3.1e-3, 2.8e0, 6.3e3, 4.6e5", "r²SCAN+rVV10": "3.2e0, 7.0e2, 3.3e5, 9.9e6", "RPBE": "1.7e-2, 1.1e1, 1.6e4, 9.6e5", "fastest_over_slowest": "1.0e3, 2.5e2, 52, 22"}}, "sites_and_saddles_in_PBEsol": {"terrace site": {"nearest_neighbours_A": "1 Ru at 2.68, 1 Ru at 2.69, 1 Ru at 2.71", "distance_beyond_the_edge's_row_A": -3.78, "height_over_the_edge's_row_A": 2.19, "most_displaced_atom_of_the_slab": "Ru, by 0.07 Å", "adatom's_Bader_charge_e": 0.36, "adatom's_Hirshfeld_moment_muB": 0.0, "change_in_the_work_function_eV": -0.12, "atoms_around_the_adatom_A": "Sn 0.00 0.00 0.00; Ru -1.40 -0.32 -2.27; Ru 1.40 -0.32 -2.27; Ru 0.00 2.08 -1.74; Ru 0.00 -2.55 -2.79; Ru -2.69 2.02 -1.77; Ru 2.69 2.02 -1.77"}, "saddle on the terrace": {"energy_over_the_terrace_site_eV": 0.128, "nearest_neighbours_A": "1 Ru at 2.63, 1 Ru at 2.65, 1 Ru at 3.09", "distance_beyond_the_edge's_row_A": -3.32, "height_over_the_edge's_row_A": 2.26, "most_displaced_atom_of_the_slab": "Ru, by 0.05 Å", "adatom's_Bader_charge_e": 0.37, "adatom's_Hirshfeld_moment_muB": 0.0, "change_in_the_work_function_eV": -0.13, "adatom's_rough_share_of_the_motion_along_the_path": 0.99, "atoms_around_the_adatom_A": "Sn 0.00 0.00 0.00; Ru -0.56 -0.75 -2.45; Ru 0.83 1.62 -1.93; Ru -1.85 1.57 -1.92; Ru 2.16 -0.72 -2.43; Ru -0.53 3.75 -1.47; Ru -3.23 -0.72 -2.45"}, "site at the brink": {"energy_over_the_terrace_site_eV": 0.116, "nearest_neighbours_A": "1 Ru at 2.69, 2 Ru at 2.71", "distance_beyond_the_edge's_row_A": -1.44, "height_over_the_edge's_row_A": 2.21, "most_displaced_atom_of_the_slab": "Ru, by 0.06 Å", "adatom's_Bader_charge_e": 0.34, "adatom's_Hirshfeld_moment_muB": 0.0, "change_in_the_work_function_eV": -0.09, "atoms_around_the_adatom_A": "Sn 0.00 0.00 0.00; Ru 0.00 1.95 -1.85; Ru 1.38 -0.30 -2.31; Ru -1.39 -0.30 -2.31; Ru 2.68 1.90 -1.83; Ru -2.69 1.90 -1.83; Ru 0.00 -2.56 -2.81"}, "saddle of the descent by a hop": {"energy_over_the_terrace_site_eV": 0.684, "nearest_neighbours_A": "2 Ru at 2.58", "distance_beyond_the_edge's_row_A": 1.24, "height_over_the_edge's_row_A": 1.78, "most_displaced_atom_of_the_slab": "Ru, by 0.11 Å", "adatom's_Bader_charge_e": 0.34, "adatom's_Hirshfeld_moment_muB": 0.0, "change_in_the_work_function_eV": -0.09, "adatom's_rough_share_of_the_motion_along_the_path": 0.98, "atoms_around_the_adatom_A": "Sn 0.00 0.00 0.00; Ru -1.45 -0.78 -1.98; Ru 1.45 -0.78 -1.98; Ru 0.00 0.54 -3.75; Ru 0.00 -2.96 -2.48; Ru -1.35 2.78 -3.32; Ru 1.35 2.78 -3.32; Ru -4.04 -0.81 -2.02"}, "saddle of the descent by exchange": {"energy_over_the_terrace_site_eV": 0.983, "nearest_neighbours_A": "1 Ru at 2.58, 2 Ru at 2.66, 2 Ru at 3.07", "distance_beyond_the_edge's_row_A": -0.59, "height_over_the_edge's_row_A": 1.49, "most_displaced_atom_of_the_slab": "Ru, by 1.47 Å, with its neighbours 1 Ru at 2.44, 1 Ru at 2.45, 1 Sn at 2.58, 1 Ru at 2.64 Å", "adatom's_Bader_charge_e": 0.29, "adatom's_Hirshfeld_moment_muB": 0.0, "change_in_the_work_function_eV": -0.08, "adatom's_rough_share_of_the_motion_along_the_path": 0.42, "atoms_around_the_adatom_A": "Sn 0.00 0.00 0.00; Ru 0.00 2.35 -1.04; Ru -1.43 -1.35 -1.79; Ru 1.43 -1.35 -1.79; Ru -2.61 0.96 -1.29; Ru 2.62 0.96 -1.29; Ru 0.00 -0.04 -3.62; Ru -1.35 2.26 -3.08; Ru 1.35 2.26 -3.08"}, "site at the step's foot": {"energy_over_the_terrace_site_eV": -0.755, "nearest_neighbours_A": "1 Ru at 2.74, 1 Ru at 2.76, 1 Ru at 2.77, 1 Ru at 2.79, 1 Ru at 2.80", "distance_beyond_the_edge's_row_A": 2.44, "height_over_the_edge's_row_A": 0.2, "most_displaced_atom_of_the_slab": "Ru, by 0.08 Å", "adatom's_Bader_charge_e": 0.31, "adatom's_Hirshfeld_moment_muB": 0.0, "change_in_the_work_function_eV": 0.0, "atoms_around_the_adatom_A": "Sn 0.00 0.00 0.00; Ru 0.00 -1.02 -2.54; Ru 1.37 1.28 -2.03; Ru -1.38 1.28 -2.03; Ru 1.36 -2.34 -0.70; Ru -1.36 -2.34 -0.70; Ru 2.69 -0.98 -2.48; Ru -2.70 -0.98 -2.48; Ru 0.00 3.59 -1.55"}, "saddle along the step's foot": {"energy_over_the_terrace_site_eV": -0.365, "nearest_neighbours_A": "1 Ru at 2.57, 1 Ru at 2.59, 2 Ru at 3.04", "distance_beyond_the_edge's_row_A": 2.44, "height_over_the_edge's_row_A": 0.31, "most_displaced_atom_of_the_slab": "Ru, by 0.18 Å", "adatom's_Bader_charge_e": 0.4, "adatom's_Hirshfeld_moment_muB": 0.0, "change_in_the_work_function_eV": -0.03, "adatom's_rough_share_of_the_motion_along_the_path": 0.97, "atoms_around_the_adatom_A": "Sn 0.00 0.00 0.00; Ru 0.00 1.36 -2.18; Ru 0.00 -2.47 -0.76; Ru 1.33 -0.97 -2.55; Ru -1.34 -0.97 -2.55; Ru 2.69 -2.33 -0.82; Ru -2.69 -2.33 -0.82; Ru 2.70 1.29 -2.15; Ru -2.70 1.29 -2.15; Ru 1.35 3.61 -1.67; Ru -1.35 3.61 -1.67"}}, "clean_surface": {"work_function_eV": {"PBEsol": 4.85, "r²SCAN+rVV10": 4.81, "RPBE": 4.54}, "largest_Hirshfeld_moment_of_an_atom_muB": {"PBEsol": 0.0, "r²SCAN+rVV10": 0.88, "RPBE": 0.0}}, "free_atom": {"moment_muB": {"PBEsol": 2.0, "r²SCAN+rVV10": 2.0, "RPBE": 2.0}, "has_fractional_occupations_in": ["PBEsol"]}, "notes_on_the_results": {"doubts": ["For the saddle on the terrace and site at the brink, the program warned in r²SCAN+rVV10 that it couldn't confirm the electronic state as the lowest.", "The clean slab is magnetic in r²SCAN+rVV10 (up to 0.88 μB on an atom), but not in PBEsol and RPBE. That magnetism may be an error of the functional, which its values then carry."]}, "run_times": ["r²SCAN+rVV10 relaxation of a bulk metal in the DFT code (2 atoms): 12 s on 8 vCPUs (AMD EPYC).", "r²SCAN+rVV10 relaxation of a clean slab (108 atoms): 201 s on one H100.", "PBEsol relaxation of a bulk metal in the DFT code (2 atoms): 8 s on 8 vCPUs (AMD EPYC).", "PBEsol relaxation of a clean slab, 2 runs (108 atoms): 13 to 35 s each on one H100.", "search for sites and paths on the learned potential PET-MAD-S v1.6.0 (109 atoms): 487 s on 8 vCPUs (Intel Xeon).", "PBEsol single points that steer the search in the DFT code, 3 runs (109 atoms): 20 to 32 s each on one H100.", "search for sites and paths on the learned potential PET-OMAD-S v1.0.0, corrected to the DFT points so far, 2 runs (109 atoms): 285 to 347 s each on 8 vCPUs (AMD EPYC, Intel Xeon).", "PBEsol points that settle a minimum, and its search for lower states, in the DFT code, 3 runs (109 atoms): 33 to 41 s each on one H100.", "PBEsol points that settle a saddle, and its search for lower states, in the DFT code, 4 runs (109 atoms): 43 to 62 s each on one H100.", "PBEsol single point of a clean slab, with the search for lower states, in the DFT code (108 atoms): 27 s on one H100.", "PBEsol states of a free atom in the DFT code (1 atoms): 70 s on 8 vCPUs (AMD EPYC).", "PBEsol single points for the adatom's vibrations in the DFT code, 6 runs (109 atoms): 26 to 33 s each on one H100.", "r²SCAN+rVV10 single point of a clean slab, with the search for lower states, in the DFT code (108 atoms): 150 s on one H100.", "r²SCAN+rVV10 states of a free atom in the DFT code (1 atoms): 148 s on 8 vCPUs (AMD EPYC).", "r²SCAN+rVV10 points that settle a minimum, and its search for lower states, in the DFT code, 3 runs (109 atoms): 187 to 206 s each on one H100.", "r²SCAN+rVV10 points that settle a saddle, and its search for lower states, in the DFT code, 4 runs (109 atoms): 108 to 285 s each on one H100.", "RPBE relaxation of a bulk metal in the DFT code (2 atoms): 8 s on 8 vCPUs (AMD EPYC).", "RPBE relaxation of a clean slab, 2 runs (108 atoms): 15 to 30 s each on one H100.", "RPBE single point of a clean slab, with the search for lower states, in the DFT code (108 atoms): 28 s on one H100.", "RPBE states of a free atom in the DFT code (1 atoms): 39 s on 8 vCPUs (AMD EPYC).", "RPBE points that settle a minimum, and its search for lower states, in the DFT code, 3 runs (109 atoms): 35 to 45 s each on one H100.", "RPBE points that settle a saddle, and its search for lower states, in the DFT code, 4 runs (109 atoms): 38 to 77 s each on one H100."]}